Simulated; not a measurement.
{"material": "amorphous Si₀.₇La₀.₃O₁.₈₅ on 4H-SiC", "family": "amorphous insulators on GaN and silicon carbide", "design": {"channel": "4H-SiC", "host": "Si", "guest": "La", "share": 0.3, "nitrogen": 0}, "what": "one cell of amorphous Si₀.₇La₀.₃O₁.₈₅", "formula": "La12O74Si28", "method": "Quenched from the melt with the learned potential PET-MAD, which also gave the vibrations, and relaxed with its cell in r²SCAN (our DFT code). The gap with vibrations is from one snapshot, so its difference from the gap at rest is noisy. A gap is at Γ. It passes over one filled level for every 20 anions, and up to as many empty ones that are spread over fewer than ten atoms. The optical permittivity is from r²SCAN in VASP.", "check_against_measurements": {"summary": "Barriers for holes were compared with 18 photoemission values from three groups, mostly of simple oxides on GaN. A change of insulator within one group's values was 0.63 eV off, against 1.03 eV for predicting no change, but among the metal oxides alone it was hardly better than predicting no change. Barriers for electrons failed the same check (1.6 eV off, no better than no change), and oxynitrides, the interface's own dipole and the other properties are unchecked.", "properties": {"barrier for holes": {"bar": "missed, with an error in a change of 0.63 eV, where 0.5 was allowed and predicting no change gives 1.03", "least_change_taken_as_resolved": "0.65 eV"}}, "failed": {"barrier for electrons": "an error in a change of 1.63 eV, against a bar of 0.50 and 1.60 for predicting no change"}}, "known_limit": "Against 12 measured cases on GaN and SiC, ten of this method's conduction edges were within about 0.8 eV, as often high as low. MgO's was about 3 eV too low, and that of an oxide of Al and Ti 1.5 eV too high. So a change in the barrier for electrons between insulators was no better than predicting none.", "caveats": ["By our own rule, a cell is partly crystallised if its cations' strongest Bragg peak is over half a perfect crystal's. Glassy ones have 0.15 to 0.4 of it, and some lie between.", "The hybrid's gaps of these glasses can miss those of real films by about 2 eV either way. Silica's is 9.9 eV against a measured 8.9 (Afanas'ev and Stesmans, 2000), and MgO's barriers on GaN are 2.3 eV for holes and 0.1 for electrons, against a measured 1.2 and 2.8 (Supardan and colleagues, 2019)."], "quench_ps": 14.1, "partly_crystallised": false, "density_g_cm3": 3.504, "optical_permittivity_zz": 2.716, "gap_ev": {"r2scan": 4.745, "hse06": 6.228, "dielectric_dependent_pbe0": 8.119, "dielectric_dependent_pbe0_with_vibrations": 7.975}, "cations": {"La": {"anions_around": 6.75, "median_bond_angstrom": 2.517}, "Si": {"anions_around": 4.0, "median_bond_angstrom": 1.624}}, "largest_force_left_ev_angstrom": 0.034, "structure_from_learned_potential": {"lattice_angstrom": [[11.964, 0.0, 0.0], [0.0, 11.964, 0.0], [0.0, 0.0, 11.964]], "sites_fractional": [["O", 0.3061, 0.8108, 0.3864], ["O", 0.4389, 0.2411, 0.5862], ["O", 0.8486, 0.3725, 0.4035], ["O", 0.7697, 0.4715, 0.7967], ["Si", 0.4273, 0.8379, 0.9133], ["Si", 0.8752, 0.9416, 0.8728], ["La", 0.6144, 0.1, 0.9235], ["Si", 0.0897, 0.4768, 0.42], ["O", 0.4655, 0.259, 0.3641], ["O", 0.1835, 0.9505, 0.7523], ["O", 0.4931, 0.7136, 0.919], ["Si", 0.7476, 0.0644, 0.16], ["O", 0.4949, 0.2093, 0.7899], ["O", 0.018, 0.6978, 0.0782], ["O", 0.1457, 0.9165, 0.1174], ["Si", 0.0321, 0.9217, 0.4072], ["La", 0.379, 0.3869, 0.7621], ["O", 0.11, 0.4941, 0.2863], ["O", 0.071, 0.6165, 0.8937], ["La", 0.5089, 0.6935, 0.65], ["O", 0.3235, 0.8299, 0.9987], ["Si", 0.1926, 0.0443, 0.1249], ["O", 0.4306, 0.5202, 0.9968], ["Si", 0.7584, 0.4883, 0.9265], ["O", 0.6928, 0.0414, 0.2813], ["O", 0.3016, 0.2527, 0.8865], ["Si", 0.3413, 0.1323, 0.9331], ["O", 0.0866, 0.131, 0.1427], ["O", 0.7362, 0.3682, 0.9881], ["O", 0.9218, 0.9652, 0.4755], ["O", 0.555, 0.6163, 0.4705], ["O", 0.7295, 0.7264, 0.1288], ["O", 0.6947, 0.9811, 0.0723], ["Si", 0.9456, 0.2784, 0.4107], ["O", 0.2051, 0.4991, 0.4888], ["O", 0.5058, 0.5332, 0.7906], ["O", 0.1217, 0.5597, 0.685], ["O", 0.8829, 0.8632, 0.984], ["O", 0.2272, 0.0937, 0.0028], ["Si", 0.7914, 0.4557, 0.3097], ["Si", 0.997, 0.5847, 0.0087], ["Si", 0.6283, 0.5023, 0.4764], ["O", 0.3416, 0.5754, 0.6438], ["Si", 0.9053, 0.0668, 0.5635], ["O", 0.0153, 0.4194, 0.8162], ["O", 0.6215, 0.9681, 0.4663], ["O", 0.8833, 0.0378, 0.1762], ["O", 0.8245, 0.5864, 0.3046], ["Si", 0.8076, 0.3055, 0.0867], ["O", 0.569, 0.0588, 0.6573], ["Si", 0.2193, 0.5889, 0.5906], ["Si", 0.9897, 0.1034, 0.2312], ["Si", 0.6527, 0.0678, 0.5505], ["O", 0.2556, 0.5643, 0.1333], ["O", 0.103, 0.1627, 0.8055], ["O", 0.6321, 0.1902, 0.4951], ["O", 0.745, 0.8271, 0.3378], ["Si", 0.2439, 0.8293, 0.5033], ["La", 0.3874, 0.2575, 0.1941], ["O", 0.2116, 0.3449, 0.1438], ["Si", 0.5233, 0.273, 0.4817], ["Si", 0.3926, 0.5477, 0.1279], ["O", 0.0524, 0.019, 0.3153], ["La", 0.8932, 0.4753, 0.6569], ["O", 0.8014, 0.3913, 0.1922], ["O", 0.6578, 0.4654, 0.3451], ["O", 0.5422, 0.8671, 0.2815], ["Si", 0.3202, 0.9512, 0.7242], ["O", 0.4338, 0.4424, 0.1979], ["O", 0.6686, 0.7096, 0.7755], ["O", 0.3517, 0.0684, 0.6597], ["Si", 0.7743, 0.7528, 0.7019], ["La", 0.8619, 0.7023, 0.4687], ["O", 0.0613, 0.3425, 0.4364], ["O", 0.8779, 0.6683, 0.6743], ["La", 0.1028, 0.2817, 0.9561], ["O", 0.2968, 0.0529, 0.2083], ["O", 0.3261, 0.8736, 0.6009], ["O", 0.5576, 0.3981, 0.5251], ["O", 0.9275, 0.2695, 0.0468], ["Si", 0.4622, 0.1422, 0.678], ["La", 0.8908, 0.8113, 0.1793], ["Si", 0.1136, 0.5109, 0.8116], ["La", 0.6161, 0.6697, 0.2673], ["La", 0.1282, 0.8206, 0.9554], ["Si", 0.1625, 0.4684, 0.1636], ["O", 0.793, 0.0456, 0.8731], ["O", 0.7279, 0.1928, 0.1152], ["O", 0.4445, 0.1511, 0.0219], ["O", 0.0098, 0.9668, 0.8587], ["La", 0.3563, 0.8524, 0.2144], ["O", 0.777, 0.0615, 0.602], ["O", 0.6487, 0.5677, 0.962], ["Si", 0.0792, 0.0412, 0.7642], ["O", 0.7197, 0.7854, 0.5838], ["O", 0.1881, 0.7126, 0.5473], ["O", 0.9249, 0.1911, 0.5117], ["O", 0.139, 0.9159, 0.4879], ["O", 0.8673, 0.5555, 0.9813], ["La", 0.6888, 0.7922, 0.9617], ["O", 0.5345, 0.9158, 0.938], ["O", 0.9948, 0.0422, 0.659], ["O", 0.4457, 0.6669, 0.1677], ["O", 0.9449, 0.2126, 0.2934], ["Si", 0.6498, 0.925, 0.3408], ["O", 0.9961, 0.8056, 0.3517], ["O", 0.2267, 0.4575, 0.8556], ["Si", 0.5198, 0.5798, 0.915], ["O", 0.362, 0.0227, 0.8541], ["O", 0.0604, 0.4806, 0.0696], ["O", 0.3869, 0.8376, 0.7818], ["O", 0.8285, 0.8547, 0.7775], ["O", 0.7422, 0.5285, 0.541], ["O", 0.9921, 0.5483, 0.4774]]}, "structure_after_r2scan": {"lattice_angstrom": [[11.939, -0.148, 0.022], [-0.148, 11.762, -0.053], [0.022, -0.053, 12.278]], "sites_fractional": [["O", 0.2887, 0.8087, 0.3643], ["O", 0.4384, 0.2304, 0.5944], ["O", 0.846, 0.3683, 0.3949], ["O", 0.7754, 0.4571, 0.8], ["Si", 0.4009, 0.9097, 0.8979], ["Si", 0.8754, 0.9348, 0.8726], ["La", 0.6315, 0.1199, 0.9317], ["Si", 0.0904, 0.4774, 0.4141], ["O", 0.4532, 0.2589, 0.3752], ["O", 0.1678, 0.9498, 0.7333], ["O", 0.5038, 0.6949, 0.8766], ["Si", 0.7464, 0.0531, 0.1607], ["O", 0.5062, 0.1977, 0.7935], ["O", 0.0197, 0.7021, 0.0707], ["O", 0.1612, 0.9331, 0.1072], ["Si", 0.0184, 0.915, 0.4099], ["La", 0.3735, 0.3793, 0.751], ["O", 0.1163, 0.5142, 0.287], ["O", 0.0725, 0.6167, 0.8904], ["La", 0.5408, 0.6774, 0.6761], ["O", 0.3287, 0.8381, 0.9864], ["Si", 0.1964, 0.0636, 0.1377], ["O", 0.4285, 0.5202, 0.9932], ["Si", 0.7609, 0.4776, 0.9264], ["O", 0.6958, 0.0321, 0.2812], ["O", 0.3181, 0.2696, 0.8964], ["Si", 0.3526, 0.1589, 0.96], ["O", 0.0819, 0.1342, 0.1584], ["O", 0.7412, 0.353, 0.987], ["O", 0.9201, 0.969, 0.4859], ["O", 0.5678, 0.6156, 0.4707], ["O", 0.7118, 0.7176, 0.1321], ["O", 0.6802, 0.9781, 0.0736], ["Si", 0.9412, 0.2744, 0.4033], ["O", 0.2041, 0.4876, 0.4889], ["O", 0.5193, 0.4977, 0.7912], ["O", 0.1284, 0.5584, 0.6821], ["O", 0.8665, 0.8488, 0.9744], ["O", 0.2393, 0.1445, 0.0376], ["Si", 0.7871, 0.4504, 0.3061], ["Si", 0.0005, 0.5847, 0.004], ["Si", 0.6288, 0.4951, 0.4766], ["O", 0.3486, 0.5642, 0.642], ["Si", 0.9029, 0.0749, 0.5692], ["O", 0.0168, 0.4178, 0.8109], ["O", 0.6292, 0.9608, 0.4662], ["O", 0.8812, 0.0188, 0.1713], ["O", 0.8194, 0.5842, 0.3016], ["Si", 0.8146, 0.3019, 0.0881], ["O", 0.5599, 0.0443, 0.6466], ["Si", 0.2278, 0.5793, 0.588], ["Si", 0.9817, 0.0901, 0.2348], ["Si", 0.6499, 0.0646, 0.5489], ["O", 0.2595, 0.5817, 0.1302], ["O", 0.1185, 0.1637, 0.8153], ["O", 0.6253, 0.1868, 0.4938], ["O", 0.7359, 0.8132, 0.3398], ["Si", 0.2368, 0.8214, 0.4826], ["La", 0.39, 0.279, 0.2052], ["O", 0.2179, 0.3607, 0.1525], ["Si", 0.5157, 0.2676, 0.4881], ["Si", 0.3958, 0.5655, 0.1162], ["O", 0.045, 0.0073, 0.3163], ["La", 0.8956, 0.4662, 0.6596], ["O", 0.7983, 0.3906, 0.1886], ["O", 0.6552, 0.4534, 0.3485], ["O", 0.535, 0.8642, 0.288], ["Si", 0.2971, 0.942, 0.6897], ["O", 0.4455, 0.4766, 0.2014], ["O", 0.7056, 0.7035, 0.7977], ["O", 0.345, 0.0701, 0.6881], ["Si", 0.7953, 0.7508, 0.7103], ["La", 0.847, 0.6914, 0.4713], ["O", 0.0614, 0.3391, 0.4077], ["O", 0.8903, 0.6635, 0.6678], ["La", 0.1108, 0.2927, 0.9591], ["O", 0.299, 0.066, 0.2214], ["O", 0.3189, 0.8851, 0.572], ["O", 0.5494, 0.3962, 0.5283], ["O", 0.9367, 0.2739, 0.0505], ["Si", 0.466, 0.133, 0.6854], ["La", 0.8768, 0.7851, 0.1794], ["Si", 0.1161, 0.5124, 0.8064], ["La", 0.5968, 0.6565, 0.2691], ["La", 0.1325, 0.8259, 0.9548], ["Si", 0.1661, 0.4843, 0.1666], ["O", 0.7928, 0.0393, 0.8757], ["O", 0.7389, 0.1848, 0.1189], ["O", 0.461, 0.1767, 0.0383], ["O", 0.0113, 0.9735, 0.8675], ["La", 0.3583, 0.8645, 0.2046], ["O", 0.7728, 0.0711, 0.6033], ["O", 0.6488, 0.5498, 0.9619], ["Si", 0.0744, 0.0471, 0.7679], ["O", 0.7162, 0.7713, 0.6045], ["O", 0.2026, 0.7025, 0.5394], ["O", 0.9271, 0.1992, 0.5132], ["O", 0.1266, 0.9004, 0.4843], ["O", 0.8713, 0.5458, 0.9826], ["La", 0.6605, 0.791, 0.9696], ["O", 0.533, 0.933, 0.9101], ["O", 0.9862, 0.0637, 0.6699], ["O", 0.4522, 0.6906, 0.1415], ["O", 0.9243, 0.1928, 0.2981], ["Si", 0.6482, 0.9166, 0.3427], ["O", 0.9736, 0.799, 0.3556], ["O", 0.2271, 0.4597, 0.8518], ["Si", 0.5234, 0.5643, 0.9071], ["O", 0.3483, 0.0369, 0.8986], ["O", 0.0662, 0.4873, 0.0715], ["O", 0.3656, 0.8622, 0.7741], ["O", 0.8584, 0.8645, 0.7581], ["O", 0.7428, 0.5141, 0.5436], ["O", 0.9914, 0.5418, 0.4752]]}, "run_times": ["r²SCAN and HSE06 on the channel's crystal in our DFT code (8 atoms): 8 s on 16 vCPUs (Intel Xeon).", "melt, quench and vibrations of the glass with PET-MAD, 6 runs (114 atoms): 1,766 to 1,977 s each on 4 vCPUs (AMD EPYC).", "r²SCAN relaxation of the glass in our DFT code, 6 runs (114 atoms): 134 to 541 s each on 16 vCPUs (AMD EPYC, Intel Xeon).", "levels of the glass in our DFT code, once with HSE06 and twice with dielectric-dependent PBE0, 6 runs (114 atoms): 305 to 503 s each on 16 vCPUs (AMD EPYC, Intel Xeon).", "melt and quench of the insulator on the channel with PET-MAD, 10 runs (277 atoms): 1,100 to 1,581 s each on 16 vCPUs (AMD EPYC).", "r²SCAN relaxation of the stack in our DFT code, 10 runs (373 atoms): 198 to 495 s each on 16 vCPUs (AMD EPYC, Intel Xeon)."]}